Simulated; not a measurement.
{"property": "XPS core-level shifts at a defect", "host": "monoclinic HfO₂", "formula": "HfO2", "space_group": "P2_1/c", "defect": "In on a site of Hf next to a vacancy of O", "symbol": "In_Hf–v_O(-3)", "charge": -3, "series": ["Core-level shifts of In in monoclinic HfO₂", "Core-level shifts of the host's atoms around a guest on a site of Hf next to a vacancy of O in monoclinic HfO₂"], "method": "Every value is calculated by DFT, and not measured, in the plane-wave PAW program VASP 6.6.1. The cell has 144 sites, on a lattice from r²SCAN in our DFT code, with one mean-value k-point, a cutoff of 410 eV and the PAW files Hf_sv_GW, In_d and O. The start is the lowest state of this charge in an earlier search of many sites, shapes and spins, in r²SCAN and HSE06. Its relaxation is in the meta-GGA r²SCAN, as a closed shell. That state's bonds, charges and core levels are used to choose at most three atoms, within 5.5 Å of the defect. On that structure, r²SCAN, the screened hybrid HSE06 and the GGA PBEsol give each one's binding energy as the difference of two total energies (ΔSCF), without and with a whole core hole. Its electron leaves the cell, the valence electrons relax, and the atoms and the other core electrons are held. The hole has no spin, and there is no spin–orbit coupling. Such an energy holds a constant of the PAW file, so only its shift is given, from a reference in the same supercell. Our own code aligns each cell with the perfect one by its far atoms' core levels, and takes out the potential of a charged defect's images, as Kumagai and Oba's point charges (Phys. Rev. B 89, 195205) in the crystal's calculated static permittivity. Bader charges are from critic2, with the smooth valence density summed in the whole density's basins, so they can differ from all-electron ones. The warm-ups start from neutral atoms' density, which in a charged cell draws a harmless warning from VASP's mixer (BRMIX).", "definitions": "A positive shift is to a higher binding energy. It's that between two peaks of one sample, with one Fermi level, in the limit of few defects. A defect that moves the Fermi level also moves all the peaks together, which isn't counted. A charged defect's own potential is counted, with no screening by free carriers or by a nearby defect of the other sign. The initial-state part is from the Kohn–Sham core level in the ground state, and the screening part is the rest, which is negative where the electrons screen the hole better than at the reference. The final state is the one that an SCF with a closed shell reached, and there are no satellites, widths or intensities. Few atoms lie beside a dilute defect, so a shift doesn't show that its peak could be seen. A small v is a vacancy.", "lab_check": "This method missed its lab check, whose mark was a mean miss of 25%. On 36 shifts of a host's atom with one or two known bonds changed, r²SCAN's mean miss was 0.63 eV, or 56% of the measured shifts' mean size (59% in HSE06 and 52% in PBEsol). Of the 34 that were measured at 0.3 eV or more, it gave 33 the right sign and 1 almost no shift, but it gave the smaller shift of Si–H in silicon the wrong sign. All are lines of O, C, Si, Ge or As, so no metal's line was checked, and none was measured at a lone defect in a bulk crystal. They are of the same bond at a surface, at an interface or in a film, where its strain, screening and charge differ. Our shift was too large in 13 of the 14 where our defect was charged (mostly O–H), and too small in 15 of the 22 where it was neutral. On 6 shifts between two forms of a guest, mostly in heavily doped or implanted samples, r²SCAN's mean miss was 2.55 eV (89%), with every sign right. Most of that miss is from two shifts in SiO₂ between forms of opposite charge, which it made about 2.5 times too large.", "known_error": "In our tests in r²SCAN, a cell about twice as large moved 35 shifts at 16 charged defects by a mean 0.02 eV (1.5% of their mean size) and at most 0.08, and 12 shifts at 6 neutral ones by a mean 0.04 eV (6%) and at most 0.15, at a deep defect in silicon. A cutoff of 600 eV with harder PAW files for the light elements moved 20 shifts by a mean 0.01 eV (0.7%). Like atoms' core levels in the perfect cells differ by up to 0.04 eV, and mostly by under 0.01, so a shift of under 0.1 eV means little. Searching 61 defects again, with three times the random moves, found a lower state at 7 of their 183 stable charges (4%).", "notes": ["Any electrons in the empty site are counted in its neighbours' Bader charges, and can be shared out unevenly among like atoms, so only their sum is reliable.", "In our tests on a few gas molecules, this PAW file for Hf, with its frozen core, made Hf 4f shifts from the HfO₂ molecule's line about 0.3 eV (19%) larger than all-electron ΔSCF's in PySCF."], "lines": [{"line": "In 3d", "atom": "In1", "which": "the defect's own In", "neighbours_in_r²SCAN": "4 O at 2.14 to 2.77 Å", "Bader_charge_in_r²SCAN_e": 0.77, "against": "the line of In_Hf(-1) in the same crystal", "shift_eV": {"r²SCAN": -1.02, "HSE06": -1.07, "PBEsol": -0.93}, "agreement_between_methods": "The three methods agree on the sign. They span 0.14 eV, or 14% of their mean size.", "parts_in_r²SCAN_eV": {"initial_state": -0.25, "screening": -0.77}, "alignment_and_images_included_in_r²SCAN_eV": -0.38, "reference_sites_in_r²SCAN": [{"neighbours": "7 O at 2.10 to 2.39 Å", "Bader_charge_e": 2.01}]}, {"line": "O 1s", "atom": "O3", "which": "the O whose bonds the defect changes most, or one of several such, which is on or near a site of its own, 2.1 Å from the nearest part of the defect", "neighbours_in_r²SCAN": "2 Hf at 2.02 to 2.08 Å and 1 In at 2.14 Å", "Bader_charge_in_r²SCAN_e": -1.28, "against": "the line of O on the same kind of site in the perfect crystal", "shift_eV": {"r²SCAN": -0.98, "HSE06": -1.02, "PBEsol": -0.94}, "shift_from_the_mean_line_of_all_its_sites_eV": {"r²SCAN": -1.23, "HSE06": -1.28, "PBEsol": -1.18}, "agreement_between_methods": "The three methods agree on the sign. They span 0.08 eV, or 8% of their mean size.", "parts_in_r²SCAN_eV": {"initial_state": -0.76, "screening": -0.22}, "alignment_and_images_included_in_r²SCAN_eV": -0.54, "reference_sites_in_r²SCAN": [{"share": 0.5, "neighbours": "4 Hf at 2.14 to 2.25 Å", "Bader_charge_e": -1.35, "shift_from_the_mean_eV": 0.24}, {"is_this_atom's": true, "share": 0.5, "neighbours": "3 Hf at 2.04 to 2.14 Å", "Bader_charge_e": -1.29, "shift_from_the_mean_eV": -0.24}]}, {"line": "Hf 4f", "atom": "Hf2", "which": "the Hf whose bonds the defect changes most, or one of several such, which is on or near a site of its own, 2.0 Å from the nearest part of the defect", "neighbours_in_r²SCAN": "6 O at 2.12 to 2.26 Å", "Bader_charge_in_r²SCAN_e": 2.06, "against": "the line of Hf in the perfect crystal", "shift_eV": {"r²SCAN": -2.17, "HSE06": -2.37, "PBEsol": -1.84}, "agreement_between_methods": "The three methods agree on the sign. They span 0.53 eV, or 25% of their mean size.", "parts_in_r²SCAN_eV": {"initial_state": -1.18, "screening": -0.99}, "alignment_and_images_included_in_r²SCAN_eV": -0.54, "reference_sites_in_r²SCAN": [{"neighbours": "7 O at 2.04 to 2.25 Å", "Bader_charge_e": 2.65}]}], "structure_in_r²SCAN": {"shape": "One In lies between the sites, with 4 O at 2.14 to 2.77 Å. A 7-fold site of Hf is empty, 1.02 Å from the In. A 3-fold site of O is empty, 1.13 Å from the In. The two empty sites are 2.05 Å apart. The empty site of O is of kind 2 of 2, which has 3 Hf at 2.04 to 2.14 Å in the perfect crystal.", "largest_force_eV_per_Å": 0.03, "triplet_above_the_closed_shell_at_this_structure_and_k_point_eV": 0.56, "nearest_and_most_shifted_atoms": {"columns": "atom, x, y and z (Å from the defect's middle), Bader charge (e), and initial-state shift (eV; Hf 4f, In 3d and O 1s) from its own site in the perfect crystal, or for one of the defect's own atoms from its reference", "rows": ["In1 -0.021 0.057 0.213 +0.77 -0.25", "Hf2 -2.069 -2.006 0.545 +2.06 -1.18", "O3 -0.258 2.123 0.735 -1.28 -0.76", "O4 1.504 -0.980 1.510 -1.33 -0.63", "Hf5 -1.574 0.107 -2.261 +2.51 -0.60", "O6 0.101 1.144 -1.995 -1.27 -0.85", "O7 2.035 -1.137 -1.207 -1.32 -0.91", "O8 2.593 1.721 -1.076 -1.32 -1.23", "O9 -3.060 -1.015 -1.173 -1.39 -0.24", "O10 2.115 1.659 1.789 -1.32 -1.10", "O11 -0.418 -1.445 -2.876 -1.31 -0.43", "O12 -0.284 -3.135 0.755 -1.32 -0.53", "O13 -2.596 1.652 -0.979 -1.37 -0.52", "O14 -1.343 -1.592 2.494 -1.32 -0.44", "Hf15 3.023 3.023 0.446 +2.65 -0.62", "O16 -0.700 1.118 3.301 -1.31 -0.47", "Hf17 -4.104 0.479 0.065 +2.51 -0.81", "Hf18 -2.443 0.068 2.976 +2.45 -0.80"]}, "references": {"In_Hf(-1)": "One In lies on a 7-fold site of Hf, with 7 O at 2.10 to 2.39 Å."}, "primitive_cell_Å": ["5.1136 0.0000 -0.0068", "0.0000 5.1816 0.0000", "-0.8647 0.0000 5.2237"], "supercell_matrix": [[-1, 2, -1], [1, 2, 1], [2, -1, -1]], "nearest_image_Å": 12.4}, "run_times": ["r²SCAN relaxation in VASP, with core levels and a triplet's single point, 2 runs (143 to 144 atoms): 991 to 1,145 s each on 16 vCPUs (AMD EPYC, Intel Xeon).", "r²SCAN relaxation of the perfect cell in VASP, with core levels and Bader charges (144 atoms): 341 s on 16 vCPUs (AMD EPYC).", "r²SCAN single point in VASP, and its Bader charges in critic2, 3 runs (143 to 144 atoms): 243 to 371 s each on 16 vCPUs (AMD EPYC).", "r²SCAN single points without a core hole and with each, in VASP, from a semilocal warm-up, 4 runs (143 to 144 atoms): 580 to 1,392 s each on 16 vCPUs (AMD EPYC, Intel Xeon).", "HSE06 single point without a core hole, in VASP, from a semilocal warm-up, 3 runs (143 to 144 atoms): 1,096 to 1,650 s each on 16 vCPUs (AMD EPYC, Intel Xeon).", "HSE06 single point with a core hole, in VASP, from a semilocal warm-up, 7 runs (143 to 144 atoms): 1,254 to 1,816 s each on 16 vCPUs (AMD EPYC, Intel Xeon).", "PBEsol single points without a core hole and with each, in VASP, from a semilocal warm-up, 4 runs (143 to 144 atoms): 286 to 549 s each on 16 vCPUs (AMD EPYC).", "PBEsol single point without a core hole, in VASP, from a semilocal warm-up (144 atoms): 222 s on 16 vCPUs (AMD EPYC)."]}